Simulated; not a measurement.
{"formula": "K3TlF4", "space_group": "Amm2", "property": "elastic stiffness", "method": {"name": "r²SCAN, from the stresses under small strains with the atoms relaxed, at 0 K", "program": "dft", "known_error": "In our tests of r²SCAN on semiconductors and insulators without moments, the bulk modulus was typically 6% from the measured one (167 crystals), and the shear modulus 4%, mostly too high (57)."}, "notes": ["The values leave out spin–orbit coupling.", "The remaining notes are on the crystal's structure and ground state.", "Without spin–orbit coupling, the gap in r²SCAN of a halide of Tl or Pb is typically about 10% too narrow.", "With spin–orbit coupling a gap in r²SCAN is usually too narrow, so it needn't be nearer the real one than the gap without."], "caution": "Some of these results are doubtful; see the notes after them.", "values": {"bulk_modulus_GPa": null, "shear_modulus_GPa": null, "young_modulus_GPa": null, "poisson_ratio": null, "elastically_stable": null, "elastic_constants_GPa": null, "density_g_per_cm3": 4.21}, "structure": {"cell": {"a": 5.379, "b": 7.663, "c": 7.616}, "sites": [["K", "2a", 0, 0, 0], ["K", "4e", 0.5, 0.2477, 0.247], ["Tl", "2a", 0, 0, 0.5114], ["F", "2b", 0.5, 0, 0.4943], ["F", "2b", 0.5, 0, 0.9939], ["F", "4d", 0, 0.228, 0.2675]], "relaxed_in": "r²SCAN", "starting_structure": "a calculated one from the Open Quantum Materials Database"}, "ground_state": {"method": "r²SCAN", "program": "dft", "energy_above_hull_meV_per_atom": 17, "magnetic_order": "none"}, "notes_on_the_results": {"notes": ["A strain of about 1% moves atoms by up to 0.22 Å, too far for the stresses to be taken as linear in it, so there are no reliable elastic constants. The crystal is very soft along that motion, or unstable. Atoms of the site F1, counting that element's sites in the structure's order, move furthest, one of them roughly along a, under the strain ε₁ = +1%, ε₅ = −1.1%, ε₆ = −1.1% (x along a and y in the plane of a and b).", "A linear fit to the stresses all the same gives, in GPa, C₁₁ = 56.4, C₁₂ = 23.9, C₁₃ = 16.8, C₂₂ = 51.2, C₂₃ = 31.9, C₃₃ = 54.8, C₄₄ = 11.1, C₅₅ = 6.2, C₆₆ = 11.0 (atoms relaxed under strains of about 1%, x along a and y in the plane of a and b). Hill's mean of those gives a bulk modulus of 34.1 GPa and a shear modulus of 10.9 GPa. These numbers may be far off, and don't count as results.", "The remaining notes are on the crystal's structure and ground state.", "The crystal's relaxation began in space group Pm with 8 atoms in the primitive cell, and ended within 0.03 Å of the higher symmetry of space group Amm2."]}, "run_times": {"this_property": ["r²SCAN relaxation in a fixed cell for the elastic constants, 8 runs (8 atoms, 126 k-points): from 13 s to 36 s (both of those: 6 steps) on 16 vCPUs (Intel Xeon), summing to 3.1 min."]}}